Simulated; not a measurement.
{"formula": "Yb3Ag2Al7", "space_group": "R-3m", "property": "electric field gradients and quadrupole couplings", "method": {"name": "r²SCAN", "program": "dft", "known_error": "In our tests on 74 crystals, 83 quadrupole couplings of various elements lay typically 10% from the measured ones, and within 25% four times in five, though small ones can be far off."}, "notes": ["The gradients are for atoms at rest. Vzz is the tensor's principal value of largest size. A coupling is the size of eQVzz/h, for the isotope's tabulated quadrupole moment Q (Stone, IAEA, INDC(NDS)-0833, 2021). A site's number counts its element's sites in the structure's order.", "Spin–orbit coupling is left out, which can move the gradients at and beside Yb. In our tests it moved some heavy elements' by next to nothing, and Bi's in Bi₂Se₃ by over half.", "The remaining notes are on the crystal's structure and ground state.", "r²SCAN binds trivalent Yb too weakly, by about 0.6 eV for each Yb atom beyond its usual error, and divalent YbCl₂ by 0.4, in our tests against measurement. It also puts Yb's filled 4f levels too high, which narrows the gap of a compound of divalent Yb or closes it."], "caution": "Some of these results are doubtful; see the notes after them.", "values": {"sites": {"Yb1": {"Vzz_1e21_V_per_m2": null}, "Yb2": {"Vzz_1e21_V_per_m2": null}, "Ag": {"Vzz_1e21_V_per_m2": -3.67, "asymmetry": 0.0}, "Al1": {"Vzz_1e21_V_per_m2": 0.73, "asymmetry": 0.0, "Vzz_axis": "along c", "isotope": "27Al", "quadrupole_coupling_size_MHz": 2.58, "highest_NQR_line_MHz": 0.775}, "Al2": {"Vzz_1e21_V_per_m2": 0.78, "asymmetry": 0.45, "Vzz_axis": "at 65° to its shortest bond (to Ag)", "isotope": "27Al", "quadrupole_coupling_size_MHz": 2.77, "highest_NQR_line_MHz": 0.802}}}, "structure": {"cell": {"a": 5.52, "c": 26.418}, "sites": [["Yb", "3a", 0, 0, 0], ["Yb", "6c", 0, 0, 0.1435], ["Ag", "6c", 0, 0, 0.3353], ["Al", "3b", 0, 0, 0.5], ["Al", "18h", 0.1636, 0.8364, 0.2505]], "relaxed_in": "r²SCAN", "starting_structure": "a calculated one from the Alexandria database"}, "ground_state": {"method": "r²SCAN", "program": "dft", "energy_above_hull_meV_per_atom": 0, "magnetic_order": "none"}, "notes_on_the_results": {"notes": ["In 10²¹ V/m², Vzz comes out as +7.37 (asymmetry 0.00) at Yb1 and −0.58 (asymmetry 0.00) at Yb2. That isn't given as a value, since the f shell may be partly filled, and this calculation can't be relied on for which of its orbitals are filled.", "By Löwdin's projections, Al1's p orbital along the axis of Vzz holds 0.63 electrons, and the two across it 0.76 each on average; Al2's p orbital along the axis of Vzz holds 0.67 electrons, and the two across it 0.83 each on average. These counts move charge from anions to cations, so they compare only between sites with like neighbours, and to about 0.03 electron. In our tests an imbalance of under 0.2 electron followed the gradient poorly.", "At Ag, a coarser mesh of k-points may change the gradient by up to a quarter, or by 0.04 × 10²¹ V/m² where it is small.", "The remaining notes are on the crystal's structure and ground state.", "Spin–orbit coupling takes the ground state's density of states at the Fermi level from 0.63 to 1.36 per eV per atom. So large a change may come from a sharp peak, and is then unreliable."]}, "run_times": {"this_property": ["r²SCAN single point with electric field gradients (12 atoms, 864 k-points): 26 s on 16 vCPUs (Intel Xeon).", "r²SCAN single point with electric field gradients (12 atoms, 500 k-points): 58 s on 4 vCPUs (Intel Xeon).", "r²SCAN single point (12 atoms, 500 k-points): 80 s on 4 vCPUs (Intel Xeon).", "Together these used 16 vCPU-minutes."]}}